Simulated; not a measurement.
{"formula": "Sn2SCl2", "space_group": "P2_1/m", "property": "effective masses", "method": {"name": "r²SCAN+rVV10 without spin–orbit coupling or phonons, as the bare bands' conductivity masses, averaged over each edge's carriers at 300 K", "program": "The DFT code and BoltzTraP2 26.3.1", "known_error": "We have no test on bands as narrow as its holes', whose masses depend strongly on the functional, and whose real carriers often hop as small polarons, while in our tests the electrons' masses of 12 semiconductors were 8% off HSE06's."}, "notes": ["A carrier's mass is the harmonic mean over directions.", "The distance to the next band is the least at one k-point, among the states within 0.1 eV of the edge.", "Coordinates of k are in the reciprocal axes of the conventional cell.", "The remaining notes are on the crystal's structure and ground state.", "The gap in r²SCAN+rVV10 is typically 20 to 30% too narrow, by our tests."], "caution": "The crystal's structure or ground state is in some doubt; see the notes after the results.", "structure": {"cell": {"a": 5.203, "b": 3.923, "c": 14.764, "beta": 113.92}, "sites": [["Sn", "2e", 0.2293, 0.25, 0.1127], ["Sn", "2e", 0.2062, 0.25, 0.6448], ["S", "2e", 0.1349, 0.25, 0.9247], ["Cl", "2e", 0.7365, 0.25, 0.4876], ["Cl", "2e", 1.0708, 0.25, 0.3046]], "relaxed_in": "r²SCAN+rVV10", "starting_structure": "a calculated one from the Alexandria database"}, "values": {"electron_mass_mₑ": 0.62, "electron_masses_by_direction_mₑ": {"along b": 0.37, "along a": 0.49, "normal to the ab plane": 10}, "electron_density_of_states_mass_mₑ": 1.4, "effective_density_of_conduction_states_at_300_K_per_cm3": 4.4e+19, "conduction_bottom_at": "near k = (0, 0.38, 0)", "distance_to_the_next_conduction_band_eV": 0.26, "hole_mass_mₑ": 3.2, "hole_masses_by_direction_mₑ": {"at 14° from the normal to the ab plane": 1.8, "along b": 3.9, "at 14° from a": 8.2}, "hole_density_of_states_mass_mₑ": 4.4, "effective_density_of_valence_states_at_300_K_per_cm3": 2.3e+20, "valence_top_at": "Γ", "distance_to_the_next_valence_band_eV": 0.63}, "ground_state": {"method": "r²SCAN+rVV10", "program": "dft", "energy_above_hull_meV_per_atom": 80, "magnetic_order": "none"}, "notes_on_the_results": {"notes": ["The remaining notes are on the crystal's structure and ground state.", "The crystal's relaxation moved far from the starting structure."]}, "run_times": {"this_property": ["r²SCAN+rVV10 single point with band energies, 6 runs (10 atoms, 40 k-points): from 7 s (bands at 60 k-points) to 18 s (bands at 320 k-points) on 16 vCPUs (Intel Xeon), summing to 72 s.", "r²SCAN+rVV10 single point with band energies (10 atoms, 40 k-points, bands at 1 k-point): 11 s on 4 vCPUs (Intel Xeon).", "BoltzTraP2, band interpolation and Boltzmann transport (10 atoms, 3 bands, 764 irreducible k-points): 24 s on 4 vCPUs (Intel Xeon).", "Together these used 22 vCPU-minutes."]}}